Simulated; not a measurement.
{"formula": "Cs2Yb2BiP", "space_group": "P4mm", "property": "relaxed structure and formation energy", "method": {"name": "r²SCAN+rVV10", "program": "dft", "known_error": "On compounds with a large volume per atom in our tests, it missed measured formation enthalpies by 0.06 eV per atom and volumes by 1.7% on average. Its competing phases and elements may have used any of our builds. Put on one zero, their energies agreed within 0.13 meV per atom in nine of ten, but about one magnetic run in fifty ended in another state."}, "notes": ["A learned potential took the relaxation's first steps, and DFT finished it. No distortion of lower symmetry was looked for, except any that an order of spins or orbitals brings, so the crystal may be unstable against one.", "The hull is built from a list of measured and predicted phases of these elements, in the same method. Most of those were relaxed by a learned potential and then loosely by DFT, which in a few left the potential's cell as it was.", "Without spin–orbit coupling, which lowers free atoms of Tl, Pb, Bi and Po, the cohesive energy is too high.", "A label such as Cs1 counts that element's sites, in the structure's order.", "The formation energy is relative to bcc Cs, fcc Yb, rhombohedral Bi and black P (measured enthalpies usually start from red P or else from white P, which lies higher).", "Our list of phases has no other structure of this formula, so none was compared.", "r²SCAN binds trivalent Yb too weakly, by about 0.6 eV for each Yb atom beyond its usual error, and divalent YbCl₂ by 0.4, in our tests against measurement."], "caution": "Some of these results are doubtful; see the notes after them.", "structure": {"cell": {"a": 5.16, "c": 8.598}, "sites": [["Cs", "1a", 0, 0, 0], ["Cs", "1b", 0.5, 0.5, 0.2554], ["Yb", "2c", 0.5, 0, 0.6553], ["Bi", "1a", 0, 0, 0.4414], ["P", "1b", 0.5, 0.5, 0.8012]], "relaxed_in": "r²SCAN+rVV10", "before_relaxation": {"source": "a calculated one from the Open Quantum Materials Database", "space_group": "P4mm", "cell": {"a": 5.26, "c": 8.71}, "sites": [["Cs", "1a", 0, 0, 0], ["Cs", "1b", 0.5, 0.5, 0.2713], ["Yb", "2c", 0.5, 0, 0.6593], ["Bi", "1a", 0, 0, 0.4468], ["P", "1b", 0.5, 0.5, 0.8082]]}}, "values": {"formation_energy_eV_per_atom": -0.895, "energy_above_hull_meV_per_atom": 111, "cohesive_energy_eV_per_atom": 2.92, "band_gap_eV": 0.1, "gap_is_direct": false, "least_direct_gap_eV": 0.12, "density_g_per_cm3": 6.18, "volume_Å3_per_atom": 38.16, "magnetic_order": "none", "formation_energy_with_spin_orbit_eV_per_atom": -0.868, "band_gap_with_spin_orbit_eV": 0.0, "states_at_fermi_level_with_spin_orbit_per_eV_per_atom": null, "dimensions_of_bonding": 3, "is_polar": true, "nearest_neighbours_Å": {"Yb–P": 2.87, "Yb–Bi": 3.17, "Cs–Bi": 3.79, "Cs–P": 3.91}, "neighbours": {"Cs1": "1 Bi at 3.79 Å, 4 Yb at 3.93 Å, 4 P at 4.03 Å and 4 Cs at 4.26 Å", "Cs2": "1 P at 3.91 Å, 4 Bi at 3.98 Å and 4 Cs at 4.26 Å", "Yb": "2 P at 2.87 Å (128° apart), 2 Bi at 3.17 Å, 4 Yb at 3.65 Å and 2 Cs at 3.93 Å", "Bi": "4 Yb at 3.17 Å and 5 Cs (1 at 3.79 and 4 at 3.98 Å)", "P": "4 Yb at 2.87 Å and 5 Cs (1 at 3.91 and 4 at 4.03 Å)"}, "lowest_mixture_of_other_formulas": [{"formula": "Yb4P3", "space_group": "I-43d", "share_of_atoms": 0.389, "formation_energy_eV_per_atom": -1.558, "structure_is_by_analogy": true}, {"formula": "CsYbBi", "space_group": "P4/nmm", "share_of_atoms": 0.333, "formation_energy_eV_per_atom": -0.841, "structure_is_from": "OQMD"}, {"formula": "Cs3Bi", "space_group": "Fm-3m", "share_of_atoms": 0.222, "formation_energy_eV_per_atom": -0.538, "structure_is_from": "the Materials Project"}, {"formula": "Cs", "share_of_atoms": 0.056}], "energy_above_that_mixture_meV_per_atom": 111}, "notes_on_the_results": {"notes": ["The values with spin–orbit coupling rest on a further run, with no atom moved. All the others leave it out. In our tests on four compounds of Pb, formation energies lay 0.12 eV per atom below measured enthalpies on average without the coupling, and 0.03 below with it. The states vary steeply with energy near the Fermi level, so their average can be far from the density at that level itself.", "With a gap as narrow as this crystal's, r²SCAN+rVV10 can put the wrong valley lowest, as it does in Ge.", "No lower state came from starting with parallel spins.", "The band gap is indirect, from a point near k = (0.31, 0.31, 0.5) to Γ. The least direct gap lies at Γ. r²SCAN puts ytterbium's filled 4f states too high, so the real gap may be much wider than r²SCAN's. Here k is in the reciprocal axes of the conventional cell.", "With spin–orbit coupling it has no gap, as the valence and conduction bands touch."]}, "run_times": {"relaxation_and_ground_state": ["The learned potential PET-MAD, first guess at the structure, which DFT may not use (6 atoms): 19 s on 4 vCPUs (AMD EPYC).", "r²SCAN+rVV10 single point, 4 runs (6 atoms): from 9 s (150 k-points, light settings) to 25 s (128 k-points) on 4 vCPUs, summing to 78 s.", "r²SCAN+rVV10 relaxation, 2 runs (6 atoms): 19 s (150 k-points, 3 steps) and 36 s (72 k-points, 6 steps) on 4 vCPUs.", "r²SCAN+rVV10 relaxation (6 atoms, 384 k-points, 2 steps): 15 s on 16 vCPUs (Intel Xeon).", "r²SCAN+rVV10 single point (6 atoms, 150 k-points, spin-polarised, light settings): 55 s on 4 vCPUs (Intel Xeon).", "r²SCAN+rVV10 single point with band energies (6 atoms, 192 k-points, bands at 124 k-points): 11 s on 16 vCPUs (Intel Xeon).", "r²SCAN+rVV10 single point with band energies (6 atoms, 192 k-points, bands at 16 k-points): 34 s on 4 vCPUs (Intel Xeon).", "r²SCAN+rVV10+SOC single point with band energies (6 atoms, 128 k-points, bands at 11 k-points): 21 s on 16 vCPUs (Intel Xeon).", "r²SCAN+rVV10+SOC single point with density of states (6 atoms, 108 k-points, 864-point k-mesh for the density of states): 31 s on 16 vCPUs (Intel Xeon).", "Together these used 37 vCPU-minutes."]}}